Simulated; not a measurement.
{"formula": "EuY2TaO7", "space_group": "Cmcm", "property": "Bader charges", "method": {"name": "r²SCAN, with Bader's analysis of the density", "program": "our DFT code", "known_error": "In our tests on over 100 crystals, our DFT code's and VASP's mean charges of an element differed by 0.01 e in the median, and by about 0.3 e at most, in perchlorates, where our DFT code's match a calculation with all the electrons."}, "notes": ["A Bader charge is not an oxidation state: in a salt it's usually smaller, and in an alloy it also counts how the atoms share the space.", "Our own script averages the atoms' charges, and gives any maximum of the density on a bond between two like atoms of a non-metal or metalloid to those atoms.", "The values leave out spin–orbit coupling.", "The remaining notes are on the crystal's structure and ground state.", "r²SCAN puts Eu's filled 4f levels too high, which narrows the gap of a compound of divalent Eu or closes it, and its volume can be 5% too small. It also binds trivalent Eu too weakly, by about 0.6 eV for each Eu atom beyond its usual error, in our test against measurement.", "Beside the open 4f shell of trivalent Ce, Eu or Yb, the gap in r²SCAN usually opens at the 4f levels, and was 4 to 8 times too narrow in our tests on five oxides.", "r²SCAN can choose the wrong magnetic order, or give one to a crystal that really has none."], "caution": "The crystal's structure or ground state is in some doubt; see the notes after the results.", "structure": {"cell": {"a": 7.462, "b": 10.497, "c": 7.512}, "sites": [["Eu", "4a", 0, 0, 0], ["Y", "8g", 0.2331, 0.2669, 0.25], ["Ta", "4b", 0, 0.5, 0], ["O", "4c", 0, 0.1392, 0.25], ["O", "4c", 0, 0.4352, 0.25], ["O", "4c", 0, 0.8672, 0.25], ["O", "16h", 0.1941, 0.3744, 0.5322]], "relaxed_in": "r²SCAN", "starting_structure": "a guess, made by putting other elements into another crystal's structure, and relaxing or resizing it with learned potentials"}, "values": {"mean_charges_e": {"Eu": 2.09, "Y": 2.25, "Ta": 3.04, "O": -1.38}, "mean_basin_volumes_Å3": {"Eu": 15.4, "Y": 12.2, "Ta": 9.0, "O": 14.0}}, "ground_state": {"method": "r²SCAN", "program": "our DFT code", "energy_above_hull_meV_per_atom": 0, "magnetic_order": "ferromagnetic", "kind_of_order_is_decided_in_this_method": false}, "notes_on_the_results": {"notes": ["The remaining notes are on the crystal's structure and ground state.", "Its Eu has a moment of about 6 μB, which marks it as trivalent, or nearly so. The real trivalent ion has no moment in its ground state, since its orbital moment, which is left out here, cancels its spin. r²SCAN also puts its one empty majority-spin 4f level at or just above the Fermi level, which closes any real gap or makes it far too narrow.", "The magnetic order is undecided, since the lowest states are too close to rank with confidence.", "The gap depends on the order: in r²SCAN and on the same k-points, another state, with opposed spins and no net moment, has a gap that is 0.10 eV wider."]}, "run_times": {"this_property": ["Our DFT code, r²SCAN single point with Bader charges (22 atoms, 192 k-points, spin-polarised): 56 s on 16 vCPUs (AMD EPYC)."]}}